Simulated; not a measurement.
{"material": "amorphous Nb₀.₇Ba₀.₃O₂.₀₅ on Ge", "family": "amorphous insulators on silicon, germanium and other cubic channels", "design": {"channel": "Ge", "host": "Nb", "guest": "Ba", "share": 0.3, "nitrogen": 0}, "what": "one cell of amorphous Nb₀.₇Ba₀.₃O₂.₀₅", "formula": "Ba10Nb22O65", "method": "Quenched from the melt with the learned potential PET-MAD, which also gave the vibrations, and relaxed with its cell in r²SCAN (our DFT code). The gap with vibrations is from one snapshot, so its difference from the gap at rest is noisy. A gap is at Γ. It passes over one filled level for every 20 anions, and up to as many empty ones that are spread over fewer than ten atoms. The number of empty levels that are passed over is 0 in r²SCAN, 0 in HSE06, and in dielectric-dependent PBE0 0 at rest and 1 in the snapshot. So those four gaps may not all end on the same level. With no empty level passed over in each, and the same filled ones, the gaps would be 3.65, 4.69, 5.70 and 5.27 eV. Our DFT code is version 0.2.0, and VASP is version 6.6.1, in our patched build r10. PET-MAD gives forces in two ways, as the gradient of its energy and by a quicker direct prediction, which needn't agree with it. This cell was quenched with the gradient, and the glasses in the method's own check against measurements with the direct forces. The optical permittivity is from r²SCAN in VASP.", "check_against_measurements": {"summary": "This method failed its check, against internal photoemission from one group on 12 channels and photoemission from seven groups on silicon. Between channels, a change in the insulator's conduction edge over the channel's valence edge was 0.68 eV off (root mean square), where 0.5 was allowed and predicting no change gives 0.70. A change of insulator was 0.69 eV off for electrons, against 0.64, and 0.87 for holes, against 0.92. Without silica, both were about twice as far off as predicting no change. Against internal photoemission, the conduction edges of insulators other than silica lay 0.5 eV too low on silicon, on average, and 0.5 eV too high on germanium. Barriers for holes were 0.7 eV too high on average, and Al₂O₃'s and HfO₂'s on silicon 0.9 to 2.3 eV too high. Nine of the alloy channels weren't compared, SiGe among them. The channel's gap, which the barrier for electrons subtracts, is unchecked, as are the density, the permittivity and the bonds.", "properties": {}}, "caveats": ["By our own rule, a cell is partly crystallised if its cations' strongest Bragg peak is over half a perfect crystal's. Glassy ones have 0.15 to 0.4 of it, and some lie between.", "The hybrid's gaps of these glasses can miss those of real films by about 2 eV either way. Silica's is 9.9 eV against a measured 8.9 (Afanas'ev and Stesmans, 2000)."], "quench_ps": 14.7, "partly_crystallised": false, "density_g_cm3": 4.337, "optical_permittivity_zz": 3.609, "gap_ev": {"r2scan": 3.652, "hse06": 4.687, "dielectric_dependent_pbe0": 5.698, "dielectric_dependent_pbe0_with_vibrations": 5.516}, "cations": {"Ba": {"anions_around": 6.9, "median_bond_angstrom": 2.751}, "Nb": {"anions_around": 5.273, "median_bond_angstrom": 1.957}}, "largest_force_left_ev_angstrom": 0.04, "structure_from_learned_potential": {"lattice_angstrom": [[11.955, 0.0, 0.0], [0.0, 11.955, 0.0], [0.0, 0.0, 11.955]], "sites_fractional": [["O", 0.4617, 0.3886, 0.6401], ["Nb", 0.5996, 0.8356, 0.7841], ["O", 0.2269, 0.8279, 0.7131], ["O", 0.6104, 0.4438, 0.3076], ["Nb", 0.2332, 0.2726, 0.7674], ["Nb", 0.5077, 0.5544, 0.5973], ["O", 0.9138, 0.9939, 0.381], ["Nb", 0.466, 0.3944, 0.3297], ["O", 0.8912, 0.4506, 0.2944], ["O", 0.4679, 0.0658, 0.3292], ["Ba", 0.9446, 0.21, 0.8834], ["O", 0.418, 0.2758, 0.4403], ["O", 0.3164, 0.5661, 0.0001], ["O", 0.6114, 0.869, 0.38], ["O", 0.7289, 0.253, 0.9263], ["Ba", 0.264, 0.3586, 0.0728], ["Nb", 0.0015, 0.476, 0.644], ["Nb", 0.8884, 0.0917, 0.2539], ["O", 0.8118, 0.7765, 0.3004], ["Nb", 0.6565, 0.1156, 0.9183], ["O", 0.9299, 0.3319, 0.0818], ["O", 0.6816, 0.9514, 0.7138], ["O", 0.3278, 0.1958, 0.6643], ["Ba", 0.5721, 0.668, 0.3058], ["O", 0.3225, 0.3534, 0.8569], ["O", 0.3803, 0.8111, 0.9684], ["O", 0.5917, 0.1443, 0.7801], ["O", 0.4938, 0.9604, 0.1337], ["O", 0.0047, 0.938, 0.8926], ["O", 0.0456, 0.6116, 0.8075], ["O", 0.8061, 0.8043, 0.5236], ["O", 0.0272, 0.184, 0.2602], ["Ba", 0.2698, 0.5664, 0.7853], ["O", 0.5965, 0.7323, 0.9177], ["O", 0.7468, 0.0033, 0.2557], ["O", 0.3325, 0.1403, 0.1119], ["O", 0.7026, 0.7247, 0.7217], ["O", 0.9657, 0.3878, 0.5307], ["O", 0.8184, 0.2301, 0.2751], ["Nb", 0.4662, 0.1189, 0.1701], ["Nb", 0.5213, 0.9831, 0.4465], ["Ba", 0.6659, 0.4366, 0.8085], ["Ba", 0.2269, 0.9505, 0.8916], ["O", 0.4702, 0.8319, 0.712], ["O", 0.6908, 0.0262, 0.4908], ["O", 0.9122, 0.0543, 0.1035], ["Nb", 0.9837, 0.3338, 0.2239], ["O", 0.501, 0.2664, 0.2242], ["Nb", 0.7755, 0.9045, 0.3779], ["Nb", 0.5267, 0.8394, 0.0432], ["O", 0.4039, 0.8883, 0.4856], ["O", 0.9818, 0.8469, 0.1219], ["O", 0.1353, 0.3763, 0.7015], ["O", 0.1611, 0.1654, 0.85], ["O", 0.1158, 0.4069, 0.2296], ["O", 0.0012, 0.6035, 0.0541], ["O", 0.879, 0.5945, 0.6271], ["Nb", 0.3106, 0.7971, 0.585], ["Ba", 0.766, 0.3624, 0.4627], ["O", 0.1063, 0.5753, 0.5886], ["O", 0.7898, 0.0313, 0.9258], ["O", 0.1928, 0.7819, 0.4927], ["Ba", 0.0184, 0.7753, 0.6406], ["O", 0.6158, 0.5325, 0.0148], ["O", 0.4411, 0.5036, 0.4487], ["O", 0.5737, 0.1492, 0.0497], ["O", 0.8162, 0.1503, 0.6766], ["Ba", 0.6984, 0.3543, 0.1265], ["O", 0.2133, 0.6849, 0.2001], ["O", 0.4918, 0.575, 0.7456], ["O", 0.5755, 0.9442, 0.9193], ["O", 0.4417, 0.7303, 0.1508], ["O", 0.9181, 0.4201, 0.7861], ["O", 0.6494, 0.7733, 0.1163], ["Nb", 0.7107, 0.6504, 0.012], ["O", 0.3544, 0.6481, 0.5881], ["Nb", 0.4608, 0.2448, 0.584], ["O", 0.6631, 0.5053, 0.6039], ["Nb", 0.743, 0.6692, 0.5783], ["O", 0.8172, 0.5616, 0.9313], ["O", 0.3671, 0.4637, 0.2396], ["O", 0.0917, 0.4174, 0.9383], ["O", 0.6245, 0.2454, 0.5835], ["Nb", 0.0657, 0.7174, 0.1309], ["Nb", 0.8598, 0.611, 0.2907], ["Nb", 0.684, 0.0968, 0.6394], ["Nb", 0.3111, 0.6985, 0.0687], ["O", 0.5008, 0.0756, 0.5754], ["Ba", 0.2076, 0.5693, 0.3908], ["O", 0.7746, 0.5963, 0.4201], ["O", 0.8187, 0.7931, 0.9641], ["O", 0.1689, 0.7671, 0.0131], ["O", 0.0096, 0.6616, 0.2823], ["Nb", 0.981, 0.5163, 0.9067], ["O", 0.5845, 0.6838, 0.5302], ["Nb", 0.8965, 0.921, 0.9952], ["O", 0.7724, 0.5991, 0.1626]]}, "structure_after_r2scan": {"lattice_angstrom": [[12.01, 0.114, -0.191], [0.114, 11.776, 0.078], [-0.191, 0.078, 12.072]], "sites_fractional": [["O", 0.4534, 0.3913, 0.6342], ["Nb", 0.5963, 0.834, 0.7807], ["O", 0.2297, 0.8301, 0.7069], ["O", 0.6099, 0.4283, 0.3047], ["Nb", 0.2369, 0.2718, 0.7709], ["Nb", 0.5108, 0.5531, 0.5947], ["O", 0.9121, 0.9917, 0.3855], ["Nb", 0.4629, 0.3925, 0.3253], ["O", 0.9058, 0.4508, 0.312], ["O", 0.4632, 0.0644, 0.3161], ["Ba", 0.9449, 0.2086, 0.8983], ["O", 0.4079, 0.2783, 0.4359], ["O", 0.3082, 0.5669, 0.0045], ["O", 0.6093, 0.869, 0.3745], ["O", 0.7249, 0.2505, 0.925], ["Ba", 0.2681, 0.358, 0.0792], ["Nb", 0.005, 0.4781, 0.6517], ["Nb", 0.8917, 0.0926, 0.2573], ["O", 0.8119, 0.7769, 0.3035], ["Nb", 0.647, 0.1156, 0.9123], ["O", 0.9231, 0.3399, 0.0907], ["O", 0.6741, 0.952, 0.7124], ["O", 0.3273, 0.1971, 0.6654], ["Ba", 0.575, 0.6635, 0.306], ["O", 0.3272, 0.3454, 0.8656], ["O", 0.3794, 0.8022, 0.9642], ["O", 0.5865, 0.1485, 0.7718], ["O", 0.5022, 0.9585, 0.1241], ["O", 0.0009, 0.9501, 0.9057], ["O", 0.0576, 0.6063, 0.8084], ["O", 0.8033, 0.8057, 0.5239], ["O", 0.0294, 0.1795, 0.2625], ["Ba", 0.285, 0.5675, 0.7886], ["O", 0.6019, 0.7315, 0.916], ["O", 0.7453, 0.009, 0.2557], ["O", 0.3236, 0.1229, 0.0927], ["O", 0.7005, 0.7222, 0.7208], ["O", 0.9638, 0.3806, 0.5491], ["O", 0.822, 0.2326, 0.2805], ["Nb", 0.4577, 0.115, 0.1563], ["Nb", 0.5166, 0.9825, 0.438], ["Ba", 0.6831, 0.4413, 0.8076], ["Ba", 0.2245, 0.9518, 0.8918], ["O", 0.4663, 0.8289, 0.7059], ["O", 0.6856, 0.0269, 0.487], ["O", 0.9025, 0.0629, 0.105], ["Nb", 0.9863, 0.3353, 0.2292], ["O", 0.4725, 0.2692, 0.2088], ["Nb", 0.7717, 0.9079, 0.3766], ["Nb", 0.526, 0.833, 0.0365], ["O", 0.4039, 0.8864, 0.4789], ["O", 0.9807, 0.8541, 0.1326], ["O", 0.1463, 0.3875, 0.7074], ["O", 0.1584, 0.1646, 0.845], ["O", 0.1195, 0.4034, 0.2309], ["O", 0.0147, 0.611, 0.053], ["O", 0.8792, 0.597, 0.6329], ["Nb", 0.314, 0.799, 0.5833], ["Ba", 0.7688, 0.3581, 0.4651], ["O", 0.0988, 0.579, 0.5821], ["O", 0.7788, 0.0269, 0.9279], ["O", 0.1956, 0.7854, 0.4891], ["Ba", 0.0233, 0.7799, 0.6227], ["O", 0.6265, 0.5287, 0.0111], ["O", 0.4502, 0.5049, 0.4432], ["O", 0.5625, 0.1541, 0.0392], ["O", 0.8109, 0.1492, 0.6728], ["Ba", 0.6915, 0.3418, 0.1241], ["O", 0.2167, 0.6842, 0.2069], ["O", 0.5016, 0.5725, 0.7428], ["O", 0.5661, 0.9432, 0.9116], ["O", 0.4429, 0.7331, 0.1515], ["O", 0.9238, 0.4221, 0.7915], ["O", 0.6488, 0.7648, 0.116], ["Nb", 0.7196, 0.6482, 0.0156], ["O", 0.3554, 0.6456, 0.5864], ["Nb", 0.4535, 0.2449, 0.5802], ["O", 0.6658, 0.5028, 0.6023], ["Nb", 0.7428, 0.6701, 0.5788], ["O", 0.8277, 0.563, 0.9358], ["O", 0.3675, 0.4775, 0.2394], ["O", 0.09, 0.4063, 0.9496], ["O", 0.6168, 0.2482, 0.577], ["Nb", 0.0686, 0.7229, 0.1399], ["Nb", 0.864, 0.6111, 0.2977], ["Nb", 0.6788, 0.0979, 0.6339], ["Nb", 0.3091, 0.6995, 0.0752], ["O", 0.4958, 0.0759, 0.5653], ["Ba", 0.2107, 0.5684, 0.3964], ["O", 0.7762, 0.5953, 0.4224], ["O", 0.8213, 0.7917, 0.9727], ["O", 0.1708, 0.7835, 0.028], ["O", 0.0121, 0.6637, 0.2862], ["Nb", 0.9899, 0.5178, 0.9106], ["O", 0.5849, 0.6853, 0.5271], ["Nb", 0.8934, 0.9247, 0.0023], ["O", 0.7818, 0.5931, 0.1669]]}, "run_times": ["r²SCAN and HSE06 on the channel's crystal in our DFT code (8 atoms): 44 s on 16 vCPUs (Intel Xeon).", "melt and quench of the insulator on the channel with PET-MAD, 10 runs (226 atoms): 561 to 2,130 s each on 16 vCPUs (AMD EPYC, Intel Xeon).", "r²SCAN relaxation of the stack in our DFT code, 10 runs (226 atoms): 341 to 716 s each on 16 vCPUs (AMD EPYC, Intel Xeon).", "melt, quench and vibrations of the glass with PET-MAD, on its energy's gradient, 6 runs (97 atoms): 2,370 to 2,499 s each on 4 vCPUs (AMD EPYC).", "r²SCAN relaxation of the glass in our DFT code, 6 runs (97 atoms): 139 to 455 s each on 16 vCPUs (AMD EPYC).", "levels of the glass in our DFT code, once with HSE06 and twice with dielectric-dependent PBE0, 6 runs (97 atoms): 249 to 489 s each on 16 vCPUs (AMD EPYC)."]}